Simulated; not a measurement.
{"formula": "Ba2La2Se5", "space_group": "Cmce", "property": "band gap under pressure", "method": {"name": "r²SCAN+rVV10, from cells of slightly less and more volume with the shape and atoms relaxed, at 0 K", "program": "dft", "known_error": "In our tests of r²SCAN on nine mostly stiff crystals without moments, the gap's dE/d ln V was on average 1.0 eV from the measured one and its dE/dP 7 meV per GPa, though a soft crystal's error per GPa can be many times that."}, "notes": ["The remaining notes are on the crystal's structure and ground state.", "The gap in r²SCAN+rVV10 is typically 20 to 30% too narrow, by our tests."], "caution": "Some of these results are doubtful; see the notes after them.", "structure": {"cell": {"a": 15.768, "b": 8.296, "c": 8.306}, "sites": [["Ba", "8d", 0.2, 0, 0], ["La", "8f", 0, 0.1594, 0.3401], ["Se", "4a", 0, 0, 0], ["Se", "16g", 0.1266, 0.1526, 0.6508]], "relaxed_in": "r²SCAN+rVV10", "starting_structure": "a calculated one from the Alexandria database"}, "values": {"gap_slope_with_pressure_meV_per_GPa": -22.1, "gap_slope_with_log_volume_eV": 1.15, "least_direct_gap_slope_with_log_volume_eV": 1.0, "hydrostatic_bulk_modulus_GPa": 52.3}, "ground_state": {"method": "r²SCAN+rVV10", "program": "dft", "energy_above_hull_meV_per_atom": 6, "band_gap_eV": 1.73, "magnetic_order": "none"}, "notes_on_the_results": {"notes": ["With 2% less and more volume (steps of 0.02 in ln V), and the shape and atoms relaxed, the pressure changes by +1.09 and −1.00 GPa, which is a bulk modulus of 52.3 GPa. Each 1% of volume changes a by 0.30%, b by 0.34% and c by 0.36%.", "The r²SCAN+rVV10 gap changes by −22 meV when squeezed and by +24 meV when stretched, so dE/d ln V is 1.15 eV and dE/dP is −22.1 meV per GPa.", "The least direct gap changes by −18 meV when squeezed and by +22 meV when stretched, so its dE/d ln V is 1.00 eV and its dE/dP is −19.0 meV per GPa.", "A slope of under 1 eV in the volume is within the method's error, so even its sign is unsure."]}, "run_times": {"this_property": ["r²SCAN+rVV10 relaxation in a fixed cell, 6 runs (18 atoms, 90 k-points): from 23 s (1 step) to 64 s (4 steps) on 16 vCPUs (Intel Xeon), summing to 4.2 min.", "r²SCAN+rVV10 single point with band energies, 3 runs (18 atoms, 3×3×3 k-mesh, bands at 25 k-points): 16 to 18 s each on 16 vCPUs (Intel Xeon), summing to 51 s.", "Together these used 80 vCPU-minutes."]}}